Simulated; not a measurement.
{"property": "capture of carriers at a defect's level", "host": "monoclinic HfO₂", "formula": "HfO2", "space_group": "P2_1/c", "defect": "Ca on a site of Hf next to Nb on a site of Hf", "symbol": "Ca_Hf–Nb_Hf", "level": "(-2/-3)", "series": ["Capture at the levels of Ca_Hf–Nb_Hf in monoclinic HfO₂", "Capture at the (-2/-3) level of Ca_Hf in monoclinic HfO₂, alone and with a neighbouring defect", "Capture at the (-2/-3) level of Nb_Hf in monoclinic HfO₂, alone and with a neighbouring defect"], "method": "Every value is calculated by DFT, and not measured, in our plane-wave PAW DFT code. Each is under its method's name: the screened hybrid HSE06; DD-r²SCAN, which is r²SCAN with a share of 1/ε∞ = 0.22 of unscreened exact exchange; the middle-range hybrid HISS; or plain r²SCAN, whose gap is too narrow. The cell has 144 sites, on r²SCAN's lattice, with one mean-value k-point and smooth cutoffs centred on 510 eV (HSE06 and HISS) and 540 eV (DD-r²SCAN and r²SCAN). Each charge's start came from a search of many sites, shapes and spins in r²SCAN and HSE06, on an earlier build. HSE06 relaxed those starts. To find two states that a downhill path joins, one charge's structure is then given the other charge and relaxed. Each method relaxed both states at those spins, and followed each along the line through the minima, with closed shells kept unpolarised. Lower electronic states were searched for at both minima's structures, and not at the other points. The points take a looser SCF tolerance than the default, which moved a test's energy by under 0.2 meV. Where the carrier leaves its orbital on the defect, the difference of the two curves is extended as a straight line. Levels have Kumagai and Oba's correction (Phys. Rev. B 89, 195205), and count from that method's own band edges. The ions beyond the cell are added, as a second vibration that a point charge displaces, to the relaxation energies, Huang–Rhys factors, light, barriers and cross-sections. Cross-sections follow Alkauskas, Yan and Van de Walle (Phys. Rev. B 90, 075202), on each method's anharmonic curves. All take HSE06's electron–phonon coupling with the bands within 26 meV of the edge, uncorrected for the cell's charge, and a point charge's Sommerfeld factor at HSE06's harmonic mean mass. That analysis is by our own code. There is no spin–orbit coupling, dispersion term, vibrational entropy or narrowing of the gap by vibrations.", "lab_check": {"result": "This kind missed most of the marks that were set before it was compared with measurements. Only its levels passed. The figures are HSE06's, mostly for Si, Ge and GaN, and no gate oxide or silicon nitride was checked.", "levels": "Passed in HSE06 and DD-r²SCAN, and missed in the other two. 55 of 57 were found, and missed by 0.13 eV on average (10% of the gap), and by up to 0.67. DD-r²SCAN's missed by 0.13, HISS's by 0.18 and r²SCAN's by 0.28. Differences within a host missed by 0.14 eV, which is 90% of their mean size, though those over 0.2 eV had the right sign in 93% of pairs. The only three in oxides (Ga₂O₃ and ZnO) were all about 0.4 eV too shallow (34 to 71% of their depth). HSE06's gaps of GaN and AlN are 8% too narrow, and the other hybrids' 5 to 16% too wide. Oxides' gaps may be further off.", "relaxation_energies": "Missed. 20 were too large by 0.17 eV on average (53% of the measured mean), as an offset and not a factor, and the other hybrids' were larger still. In GaN about 0.07 eV of that comes from how the measured ones are defined. Changes within a host were good to 28%, and those over 0.1 eV had the right sign in 96% of pairs. Ten phonon energies were 37% too low, largely as they leave out the ions beyond the cell.", "light": "Missed. All 16 energies were too low, by 0.45 eV on average (17%; DD-r²SCAN's missed by 12% and HISS's by 11%) and by up to 1.3 in ZnO, though changes over 0.2 eV within a host all had the right sign. Ten widths in GaN were within 11% on average, but their order was unreliable.", "cross_sections": "Missed badly. 30 of 44 got a value. The 16 that release under three times their relaxation energy were off by a median factor of 10, and by up to 10⁵. The other 14 were off by a median factor of about 6,000, and by up to 10¹⁰ or more, nearly all too low, as were all 7 at attractive centres.", "barriers": "Missed. The cross-sections' own had a value for only 11, which missed by 0.02 eV on average, or as much as their size. Of the 16 classical barriers on the curves, 8 were under 0.1 eV, and the rest were 0.12 to 2.3 eV. So a high barrier or a small cross-section here doesn't show that the real capture is slow."}, "known_error": "A random sample, of 69 levels of 25 defects, was repeated in HSE06 in a cell about twice as large, at one k-point. In gaps over 2 eV the levels moved by 0.3% of the gap on average, the relaxation energies by 1.5% of their mean and the barriers by 5% of theirs. In narrower gaps those were 1.3%, 7% and 27%, the last mostly in a few cases. Cross-sections typically moved under twofold, but at worst by over 10⁵ (in Ge). By the later, fuller set of those repeats, about one in nine distances between the minima, and one in seven Huang–Rhys factors, moved by 10% or more. Searching 26 crossings in all coordinates changed their barriers by about 20% of their mean, and lowered 5 by over 0.1 eV. In a small cell, VASP's HSE06 repeated 172 sums of the two relaxation energies to 0.3% of their mean in the wider gaps, and to 0.5% in the narrower. In one more it ended in another electronic state, and was 55% higher. A barrier that rests on an extended curve is rough. Searching 61 defects again, with three times the random moves, found a lower state at 7 of their 183 stable charges (4%).", "definitions": "Q is the mass-weighted distance along the straight line from the higher charge's minimum (x = 0) to the lower's (x = 1). A charge's relaxation energy is its energy at the other's structure above its own minimum. Its phonon energy is from the cell's curvature along Q about that minimum, and its Huang–Rhys factor counts the phonons in its relaxation. A barrier on the curves is the least classical energy at which the two states meet, with the carrier at its band's edge. Tunnelling or a crossing off the line can make a real activation energy far lower, and a repulsive centre's field adds to it. Marcus's is (released − λ)²/4λ, for the mean relaxation energy λ, where the two are within twofold. A capture is inverted if it releases more than the final charge's relaxation energy. Light's energies are vertical ones, between the level and that band's edge. They're given where they lie in the gap and both charges keep the carrier on the defect, and don't show that it glows. A width is at half height, for a Gaussian. It takes one vibration along the line for all those in the cell, and so is narrower than they would give wherever soft and stiff ones both take part. A cross-section is for direct capture by many phonons alone, into one final structure, and is the coefficient over √(3kT/m), with the density-of-states mass. It leaves out capture through excited or hydrogen-like states, other vibrations, Auger capture and light, so a real one can be far larger. The carrier is taken to be in its band, though many oxides trap holes by themselves. A host's atom between the sites, with an empty site beside it, has sometimes just swung aside by about 1 Å, with its bonds whole. A small v is a vacancy.", "notes_with_values_in_HSE06_unless_they_name_another_method": ["In this host HSE06 traps a hole with no defect, about 0.11 eV from its band's edge. So a defect binds one only by as much as its level is deeper than that.", "Some of these results are doubtful; see the notes after them."], "band_gap_eV": {"HSE06": 5.72, "DD-r²SCAN": 6.58, "HISS": 6.58, "r²SCAN": 4.59}, "level_above_valence_band_eV": {"HSE06": 5.06, "DD-r²SCAN": 5.42, "HISS": 5.62, "r²SCAN": 4.27}, "distance_between_the_minima_u½Å": {"HSE06": 1.46, "DD-r²SCAN": 1.45, "HISS": 1.42, "r²SCAN": 1.44}, "longest_move_of_an_atom_Å": {"HSE06": 0.11, "DD-r²SCAN": 0.12, "HISS": 0.12, "r²SCAN": 0.1}, "part_of_each_relaxation_energy_from_ions_beyond_the_cell_eV": 0.28, "states": [{"charge": -2, "net_spin_μB": 1, "structure_in_HSE06": "One Nb lies on a 7-fold site of Hf, with 7 O at 1.95 to 2.27 Å. One Ca lies on a 7-fold site of Hf, with 7 O at 2.20 to 2.41 Å. Those two atoms are 3.27 Å apart.", "relaxation_energy_eV": {"HSE06": 0.9, "DD-r²SCAN": 0.95, "HISS": 1.0, "r²SCAN": 0.81}, "phonon_energy_meV": {"HSE06": 50, "DD-r²SCAN": 52, "HISS": 56, "r²SCAN": 46}, "Huang_Rhys_factor": {"HSE06": 16.0, "DD-r²SCAN": 16.0, "HISS": 16.0, "r²SCAN": 15.0}}, {"charge": -3, "net_spin_μB": 2, "structure_in_HSE06": "One Nb lies on a 7-fold site of Hf, with 7 O at 2.04 to 2.29 Å. One Ca lies on a 7-fold site of Hf, with 7 O at 2.18 to 2.43 Å. Those two atoms are 3.29 Å apart.", "relaxation_energy_eV": {"HSE06": 0.86, "DD-r²SCAN": 0.92, "HISS": 0.97, "r²SCAN": 0.73}, "phonon_energy_meV": {"HSE06": 48, "DD-r²SCAN": 50, "HISS": 53, "r²SCAN": 44}, "Huang_Rhys_factor": {"HSE06": 15.0, "DD-r²SCAN": 16.0, "HISS": 16.0, "r²SCAN": 14.0}}], "electron_capture": {"reaction": "Ca_Hf–Nb_Hf(-2) + e⁻ → Ca_Hf–Nb_Hf(-3)", "centre": "repulsive", "energy_released_eV": {"HSE06": 0.66, "DD-r²SCAN": 1.16, "HISS": 0.96, "r²SCAN": 0.32}, "barrier_on_the_curves_eV": {"HSE06": 0.01, "DD-r²SCAN": 0.02, "HISS": 0.0, "r²SCAN": 0.07}, "Marcus's_barrier_eV": {"HSE06": 0.01, "DD-r²SCAN": 0.01, "HISS": 0.0, "r²SCAN": 0.07}, "emitted_light_eV": {"DD-r²SCAN": 0.24}, "absorbed_light_that_frees_the_carrier_eV": {"HSE06": 1.56, "DD-r²SCAN": 2.11, "HISS": 1.96, "r²SCAN": 1.12}, "direct_multiphonon_cross_section_at_300_K_cm²": {"HSE06": 2.5e-19, "DD-r²SCAN": 2.8e-19, "HISS": 3.4e-19, "r²SCAN": 4e-20}, "its_range_among_the_hybrids_in_decades": 0.1, "in_HSE06": {"coupling_eV_per_u½Å": 0.02, "coupling_taken_at": "Ca_Hf–Nb_Hf(-3)", "Sommerfeld_factor_at_300_K": 0.00016, "coefficient_at_300_K_cm³_per_s": 2.3e-12, "cross_section_cm²": {"150 K": 1.9e-20, "450 K": 7.7e-19}, "its_activation_energy_near_300_K_eV": 0.08}}, "hole_capture": {"reaction": "Ca_Hf–Nb_Hf(-3) + h⁺ → Ca_Hf–Nb_Hf(-2)", "centre": "attractive", "energy_released_eV": {"HSE06": 5.06, "DD-r²SCAN": 5.42, "HISS": 5.62, "r²SCAN": 4.27}, "barrier_rests_on_an_extended_curve_in": "HSE06, DD-r²SCAN, HISS and r²SCAN", "barrier_on_the_curves_eV": {"HSE06": "over 2.5", "DD-r²SCAN": "over 2.5", "HISS": "over 2.5", "r²SCAN": "over 2.5"}, "Marcus's_barrier_eV": {"HSE06": "over 2.5", "DD-r²SCAN": "over 2.5", "HISS": "over 2.5", "r²SCAN": "over 2.5"}, "emitted_light_eV": {"HSE06": 4.16, "DD-r²SCAN": 4.47, "HISS": 4.62, "r²SCAN": 3.46}, "its_width_at_0_K_eV": {"HSE06": 0.55, "DD-r²SCAN": 0.56, "HISS": 0.59, "r²SCAN": 0.52}, "absorbed_light_that_frees_the_carrier_eV": {"DD-r²SCAN": 6.34}, "doubts_on_the_cross_section": "In HSE06 the capture releases over three times its relaxation energy, where one vibration gives far too little, and other routes usually take over. An attractive centre often captures much faster through its hydrogen-like states.", "direct_multiphonon_cross_section_at_300_K_cm²": {"HSE06": "under 1e-24", "DD-r²SCAN": "under 1e-24", "HISS": "under 1e-24", "r²SCAN": "under 1e-24"}, "in_HSE06": {"coupling_eV_per_u½Å": 0.013, "coupling_taken_at": "Ca_Hf–Nb_Hf(-2)", "Sommerfeld_factor_at_300_K": 45.0}}, "agreement_between_methods": {"the_level_lies": {"in the gap's upper half": "HSE06, DD-r²SCAN, HISS and r²SCAN"}, "the_lower_barrier_on_the_curves_is": {"the electron's": "HSE06, DD-r²SCAN, HISS and r²SCAN"}, "the_electron's_capture_is": {"not inverted": "HSE06, HISS and r²SCAN", "inverted": "DD-r²SCAN"}, "the_hole's_capture_is": {"inverted": "HSE06, DD-r²SCAN, HISS and r²SCAN"}, "range_of_λ_among_the_hybrids_as_percent_of_its_mean": 11}, "atoms_in_HSE06": {"orbital_that_takes_the_carrier": "By Löwdin's projections at x = 0.5 and one k-point, which can make like atoms differ, it has 72% on Nb1 (mostly d), and 2% on the half of the atoms that is furthest from the defect.", "bonds_and_near_distances_that_change_most_Å_from_-2_to_-3": ["O3–Nb1 2.029 → 2.137", "O1–Nb1 1.949 → 2.044", "O2–Nb1 1.987 → 2.059", "Hf1–O1 1.993 → 1.927", "Hf3–O4 2.225 → 2.163", "Hf2–O3 2.061 → 1.998"], "columns": "atom | place at x = 0, in Å from the defect's middle | move to x = 1, in Å | moments at x = 0 and 1, in μB | Bader charges likewise", "nearest_atoms": ["Nb1 | 1.22 -0.20 1.07 | 0.07 0.02 0.00 | 0.76 1.46 | 2.55 2.13", "Ca1 | -1.22 0.20 -1.07 | 0.01 -0.01 0.02 | 0.01 0.01 | 1.59 1.59", "O1 | 0.72 -0.80 -0.72 | -0.06 -0.09 -0.03 | 0.01 0.03 | -1.30 -1.33", "O2 | -0.42 0.91 1.00 | -0.01 0.04 -0.02 | 0.04 0.03 | -1.31 -1.33", "O3 | 0.06 -1.68 1.83 | -0.01 -0.05 0.01 | 0.03 0.05 | -1.33 -1.34", "O4 | 1.89 1.30 2.52 | 0.03 0.06 0.07 | 0.02 0.04 | -1.39 -1.40", "O5 | -0.03 1.90 -1.82 | 0.01 -0.01 -0.01 | 0.00 0.00 | -1.35 -1.35", "O6 | 2.35 -1.21 2.71 | 0.06 -0.03 0.03 | 0.01 0.03 | -1.39 -1.41", "O7 | 2.95 -1.32 0.11 | 0.05 -0.01 -0.04 | 0.02 0.03 | -1.39 -1.40", "O8 | 2.34 1.39 -0.10 | 0.03 0.04 -0.01 | 0.01 0.03 | -1.40 -1.40", "O9 | -1.96 -1.31 -2.59 | 0.00 -0.01 0.00 | 0.00 0.00 | -1.40 -1.40", "O10 | -2.90 1.44 0.00 | -0.02 0.00 0.00 | 0.00 0.00 | -1.41 -1.41", "O11 | -2.41 -1.40 0.17 | -0.01 -0.01 0.00 | 0.00 0.00 | -1.40 -1.40", "O12 | -2.44 1.37 -2.80 | 0.00 0.00 0.00 | 0.00 0.00 | -1.41 -1.41", "Hf1 | 1.71 -2.34 -1.50 | -0.02 0.01 0.01 | 0.01 0.03 | 2.75 2.72", "Hf2 | -1.67 -2.77 1.53 | 0.02 0.01 0.01 | 0.01 0.02 | 2.76 2.74", "Hf3 | 0.80 2.84 3.70 | 0.01 -0.01 0.01 | 0.00 0.01 | 2.76 2.76"]}, "curves_in_HSE06": {"columns": "x | Q in u½Å | the cell's energy in eV above its own minimum, of Ca_Hf–Nb_Hf(-2) | of Ca_Hf–Nb_Hf(-3). Brackets mark a point that the curve leaves out, as one charge's electrons are changing their state there or before it, and a dash one that wasn't obtained.", "points": ["-1.98 | -2.89 | 2.578 | –", "-1.46 | -2.13 | 1.401 | –", "-0.96 | -1.40 | 0.604 | (1.729)", "-0.47 | -0.69 | 0.143 | (1.189)", "0.00 | 0.00 | 0.000 | 0.573", "0.25 | 0.36 | 0.039 | 0.325", "0.50 | 0.73 | 0.157 | 0.146", "0.75 | 1.09 | 0.350 | 0.037", "1.00 | 1.46 | 0.618 | 0.000", "1.49 | 2.17 | 1.352 | 0.140", "2.01 | 2.94 | 2.426 | 0.598", "2.55 | 3.73 | (3.790) | 1.396", "3.13 | 4.56 | – | 2.595"]}, "host_crystal": {"primitive_cell_Å": ["5.1136 0.0000 -0.0068", "0.0000 5.1816 0.0000", "-0.8647 0.0000 5.2237"], "supercell_matrix": [[-1, 2, -1], [1, 2, 1], [2, -1, -1]], "nearest_image_Å": 12.4, "means_over_directions_in_r²SCAN": {"optical_permittivity": 4.55, "static_permittivity": 17.6, "mean_longitudinal_optical_phonon_meV": 83}, "masses_of_one_band_and_valley_in_HSE06": {"electron": {"density_of_states": 1.6, "harmonic_mean": 1.3}, "hole": {"density_of_states": 3.1, "harmonic_mean": 2.7}}}, "notes_on_the_results": {"notes_with_values_in_HSE06_unless_they_name_another_method": ["In the search for starts this pair at -3 lay above its separated parts at every Fermi level, so there it isn't bound, and would last only while they can't move."]}, "run_times": ["HSE06 relaxation and search for lower electronic states in our DFT code, 3 runs (144 atoms): 43 to 51 s each on one H100.", "HSE06 in our DFT code: both charges' relaxations, the points of both curves, and the searches for lower electronic states (144 atoms): 354 s on one H100.", "HSE06 relaxation of the perfect supercell, and band edges in the primitive cell, in our DFT code (144 atoms): 19 s on one H200.", "HSE06 electron–phonon couplings with the band edges in our DFT code (144 atoms): 229 s on one H100.", "DD-r²SCAN in our DFT code: both charges' relaxations, the points of both curves, and the searches for lower electronic states (144 atoms): 441 s on one H100.", "DD-r²SCAN relaxation of the perfect supercell, and band edges in the primitive cell, in our DFT code (144 atoms): 17 s on one H200.", "HISS in our DFT code: both charges' relaxations, the points of both curves, and the searches for lower electronic states (144 atoms): 440 s on one H100.", "HISS relaxation of the perfect supercell, and band edges in the primitive cell, in our DFT code (144 atoms): 49 s on one H200.", "r²SCAN in our DFT code: both charges' relaxations, the points of both curves, and the searches for lower electronic states (144 atoms): 1,719 s on 32 vCPUs (AMD EPYC 9755).", "r²SCAN relaxation of the perfect supercell, and band edges in the primitive cell, in our DFT code (144 atoms): 20 s on 32 vCPUs (AMD EPYC)."]}